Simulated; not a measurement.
{"formula": "Ba3Er2Cu2PtO10", "space_group": "C2/m", "property": "lattice thermal conductivity", "of": {"temperature_K": 300}, "method": {"name": "the phonons' Boltzmann equation with three-phonon, four-phonon and isotope scattering but none by spins, and wave-like tunnelling between branches, on forces from r²SCAN", "program": "Our DFT code, phono3py 4.13 and FourPhonon 1.3, with our own scripts for the force constants", "known_error": "In our test of r²SCAN near 300 K on 44 crystals that are bonded in three dimensions, it lay typically 13% above single crystals' measured values and 50% above polycrystals', and one in ten was off by a factor of 2. None of those was a metal or a magnet, or held hydrogen."}, "notes": ["The crystal is taken as perfectly ordered, and any mixing of its elements on one kind of site, as in a solid solution, would usually lower the conductivity, and greatly if their masses differ widely.", "The conductivity is a mean over directions, for the perfect lattice as it is at 0 K, whether or not that survives to this temperature.", "The force constants were fitted to the forces in 78 randomly displaced supercells, with Born charges found by perturbation theory in our DFT code with PBEsol+U, on the crystal as relaxed in that, with a U of 7 eV on Cu.", "The forces are those of the antiferromagnetic state that was calculated, at 0 K. Heat that the spins carry is left out, and so is their scattering of phonons. That scattering would lower the lattice's part, above all where the spins are disordered. In our test at 300 K, MnF₂, MnO and MnTe, and NiO and Fe₂O₃ with a U, came out at 0.7 to 1.4 times their measured conductivities, but Cr₂O₃ at 3.4 times.", "The strongest bonds set the cubic forces' share, which says little of a loosely held atom.", "The carriers' medians are weighted by the heat that each mode carries, and that of the free path needn't be the product of the other two. These medians follow whichever modes still carry the heat, so more scattering can raise them.", "Branches are counted from the lowest at each wavevector.", "The phonons' mesh has 378 wavevectors, and a listed mode's share of the heat is that of all its equivalent wavevectors together. The modes nearest Γ also stand for the longer waves that the mesh misses, so their shares, and those of the lowest frequencies, depend on the mesh.", "Tunnelling between branches is in the conductivity, and is left out of the shares of the heat and of the medians.", "The 4f levels of Er, which scatter phonons and hold heat in a real crystal, are left out.", "An element's sites are numbered in the order in which the structure lists them.", "The heat capacity and the diffusivity too are the vibrations' alone.", "Wavevectors q are in the reciprocal axes of the conventional cell.", "Our tests of these vibrations against measurement had no crystal with a partly filled 4f shell in the core.", "The values leave out spin–orbit coupling.", "The remaining notes are on the crystal's structure and ground state.", "Er is calculated as trivalent, with its 4f electrons held in the core, so their moment and levels are left out. Its PAW file is pslibrary's, regenerated with an added f projector that was set by agreement with VASP.", "The ground state's values with spin–orbit coupling are our DFT code's without it, plus the changes that VASP finds in r²SCAN, since our DFT code can't add it with our PAW files that hold 4f electrons in the core.", "r²SCAN can choose the wrong magnetic order, or give one to a crystal that really has none."], "caution": "The crystal's structure or ground state is in some doubt; see the notes after the results.", "values": {"conductivity_W_per_m_K": 3.9, "conductivity_by_axis_W_per_m_K": {"a": 3.8, "b": 4.2, "c": 3.9}, "principal_conductivities_W_per_m_K": [3.3, 4.2, 4.2], "isotopically_pure_conductivity_W_per_m_K": 3.9, "conductivity_in_100_nm_grains_W_per_m_K": 2.7, "conductivity_by_axis_within_one_100_nm_grain_W_per_m_K": {"a": 2.7, "b": 3.0, "c": 2.6}, "frequency_below_which_heat_is_carried_in_100_nm_grains_cm-1": {"50%": 60, "90%": 251}, "percent_of_heat_by_the_lowest_three_branches_in_100_nm_grains": 56, "lattice_thermal_diffusivity_mm2_per_s": 1.6, "isochoric_heat_capacity_MJ_per_m3_K": 2.43, "heat_carriers": {"median_free_path_nm": 41, "median_speed_km_per_s": 2.4, "median_lifetime_ps": 13, "percent_of_heat_capacity_that_carries_half_the_heat": 0.64}, "frequency_below_which_heat_is_carried_cm-1": {"50%": 48, "90%": 150}, "percent_of_heat_by_frequency_cm-1": {"0 to 50": 52, "50 to 100": 28, "100 to 150": 10, "150 to 200": 3, "200 to 250": 1, "250 to 300": 1, "300 to 350": 2, "over 350": 4}, "percent_of_heat_by_branch": {"1": 20, "2": 26, "3": 22, "4": 4, "5": 2, "6": 2, "7 to 54": 23}, "modes_that_carry_the_most_heat": [{"branch": 3, "at": "q = (0, 1/9, 0)", "equivalent_wavevectors": 2, "frequency_cm-1": 33, "speed_km_per_s": 5.0, "lifetime_ps": 42, "percent_of_heat": 3.9}, {"branch": 3, "at": "q = (0, 0, 1/7)", "equivalent_wavevectors": 2, "frequency_cm-1": 30, "speed_km_per_s": 4.3, "lifetime_ps": 48, "percent_of_heat": 3.5}, {"branch": 3, "at": "q = (0, 1/9, 1/7)", "equivalent_wavevectors": 4, "frequency_cm-1": 43, "speed_km_per_s": 4.5, "lifetime_ps": 21, "percent_of_heat": 2.9}, {"branch": 2, "at": "q = (0, 0, 1/7)", "equivalent_wavevectors": 2, "frequency_cm-1": 19, "speed_km_per_s": 3.0, "lifetime_ps": 77, "percent_of_heat": 2.6}, {"branch": 3, "at": "q = (1/3, 0, 0)", "equivalent_wavevectors": 2, "frequency_cm-1": 48, "speed_km_per_s": 5.0, "lifetime_ps": 18, "percent_of_heat": 2.3}, {"branch": 2, "at": "q = (0, 1/9, 1/7)", "equivalent_wavevectors": 4, "frequency_cm-1": 26, "speed_km_per_s": 2.7, "lifetime_ps": 48, "percent_of_heat": 2.3}, {"branch": 3, "at": "q = (1/3, 0, −1/7)", "equivalent_wavevectors": 2, "frequency_cm-1": 56, "speed_km_per_s": 5.2, "lifetime_ps": 16, "percent_of_heat": 2.1}, {"branch": 3, "at": "q = (1/3, 1/9, −1/7)", "equivalent_wavevectors": 4, "frequency_cm-1": 60, "speed_km_per_s": 4.6, "lifetime_ps": 12, "percent_of_heat": 2.1}], "heat_capacity_weighted_anharmonic_linewidth_percent_of_frequency": 2.2, "cubic_forces_at_classical_thermal_displacements_percent_of_harmonic": 16, "four_phonon_percent_of_heat_carrying_phonons_scattering": 6, "tunnelling_percent_of_conductivity": 8}, "structure": {"cell": {"a": 12.417, "b": 5.8, "c": 7.363, "beta": 105.68}, "sites": [["Ba", "2a", 0, 0, 0], ["Ba", "4i", 0.1528, 0, 0.5397], ["Er", "4i", 0.3107, 0, 0.1255], ["Cu", "4i", 0.4104, 0, 0.8004], ["Pt", "2d", 0, 0.5, 0.5], ["O", "4i", 0.3326, 0, 0.4491], ["O", "8j", 0.0183, 0.281, 0.7206], ["O", "8j", 0.184, 0.2714, 0.1262]], "relaxed_in": "r²SCAN", "starting_structure": "a calculated one from the Materials Project"}, "ground_state": {"method": "r²SCAN", "program": "our DFT code", "energy_above_hull_meV_per_atom": 0, "magnetic_order_without_4f_moments": "antiferromagnetic"}, "notes_on_the_results": {"notes": ["The direction of the lowest principal value lies 32° from the normal to b and c.", "The conductivity would be 6% higher without four-phonon scattering, and unchanged in the relaxation-time approximation.", "Our own correction for the longest sound waves, which phono3py's mesh samples poorly, gives 15% of the conductivity.", "The grains' walls are taken to scatter every phonon. The conductivity in grains includes 0.33 W/(m K) of tunnelling, which was calculated again with the walls' scattering added to the modes' widths. The values by axis within one grain include tunnelling.", "Tunnelling isn't calculated again for the mean values without four-phonon scattering and with one isotope of each element, but is held at 0.32 W/(m K).", "By the fitted force constants, the lowest optical mode at Γ is 68 cm⁻¹, moving the atoms mostly along c, with 99% of its kinetic energy on Ba (99% on Ba2); and the lowest mode of the waves that double the cell, at q = (1, 0, 1/2), is 53 cm⁻¹, with 47% of its kinetic energy on Ba (47% on Ba2), 28% on Er, 13% on Pt and 10% on O. A mode can be low because its atoms are heavy, so these shares needn't show which atom is held most loosely.", "A separate calculation of its harmonic spectrum, by frozen waves, found no imaginary mode at its own wavevectors.", "The remaining notes are on the crystal's structure and ground state.", "Without a U, the gap in r²SCAN of a compound with moments on an open d shell can be several times too narrow."]}, "run_times": {"this_property": ["Drawing of randomly displaced supercells: 2 s on 4 vCPUs (AMD EPYC).", "Our DFT code, r²SCAN single point, 82 runs (spin-polarised): from 16 s (54 atoms, 6 k-points) to 1.8 min (90 atoms, 12 k-points) on 16 vCPUs (AMD EPYC), summing to 52 min.", "Our DFT code, PBEsol+U single point, 4 runs (18 atoms, spin-polarised): from 28 s (30 k-points, light settings) to 58 s (36 k-points) on 4 vCPUs (AMD EPYC), summing to 3.0 min.", "Our DFT code, PBEsol+U single point (18 atoms, 180 k-points, spin-polarised): 57 s on 16 vCPUs (AMD EPYC).", "Our DFT code, PBEsol+U search for the lowest filling of the orbitals, 2 runs (18 atoms, 15 k-points, spin-polarised, light settings): 21 to 23 s each on 4 vCPUs (AMD EPYC).", "Our DFT code, PBEsol+U relaxation (18 atoms, 36 k-points, spin-polarised, 8 steps): 85 s on 16 vCPUs (AMD EPYC).", "Our DFT code, PBEsol+U single point with band energies, 2 runs (18 atoms, 180 k-points, spin-polarised): 66 s (bands at 30 k-points) and 1.9 min (bands at 107 k-points) on 16 vCPUs (AMD EPYC).", "Our DFT code, PBEsol+U DFPT permittivity and Born charges with their ground state (18 atoms, 96 k-points, 384-point k-mesh for the field's response in a reduced basis, spin-polarised): 7.6 min on 16 vCPUs (AMD EPYC).", "phono3py and FourPhonon, phonon Boltzmann transport with three-phonon scattering and randomly sampled four-phonon processes, after a fit of force constants to given forces (18 atoms, 378 three-phonon q-points): 8.2 min on 16 vCPUs (AMD EPYC).", "Together these used 20 vCPU-hours."]}}